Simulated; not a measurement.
{"formula": "CaYAgTeSe2", "space_group": "Cmcm", "property": "relaxed structure and formation energy", "method": {"name": "r²SCAN+rVV10", "program": "dft"}, "notes": ["A learned potential took the relaxation's first steps, and DFT finished it. No distortion of lower symmetry was looked for, except any that an order of spins or orbitals brings, so the crystal may be unstable against one.", "The values with spin–orbit coupling rest on a further run, with no atom moved. All the others leave it out.", "The hull is built from a list of measured and predicted phases of these elements, in the same method. Most of those were relaxed by a learned potential and then loosely by DFT, which in a few left the potential's cell as it was.", "In our tests the cohesive energies of 22 transition metals missed by 0.4 eV per atom on average, and a compound carries its elements' errors in proportion.", "Our list of phases has no other structure of this formula, so none was compared.", "r²SCAN+rVV10 puts Cu's and Ag's filled d levels too high, so such a compound's gap is typically 0.6 to 1.1 eV too narrow, and can close."], "caution": "Some of these results are doubtful; see the notes after them.", "structure": {"cell": {"a": 4.095, "b": 13.902, "c": 11.134}, "sites": [["Ag", "4c", 0, 0.4795, 0.25], ["Ca", "4c", 0, 0.7851, 0.25], ["Y", "4a", 0, 0, 0], ["Te", "4c", 0, 0.1114, 0.25], ["Se", "8f", 0, 0.3634, 0.0665]], "relaxed_in": "r²SCAN+rVV10", "before_relaxation": {"source": "a calculated one from the Open Quantum Materials Database", "space_group": "Cmcm", "cell": {"a": 4.108, "b": 14.071, "c": 11.136}, "sites": [["Ag", "4c", 0, 0.48, 0.25], ["Ca", "4c", 0, 0.7866, 0.25], ["Y", "4a", 0, 0, 0], ["Te", "4c", 0, 0.1127, 0.25], ["Se", "8f", 0, 0.3636, 0.0654]]}}, "values": {"formation_energy_eV_per_atom": -1.548, "energy_above_hull_meV_per_atom": 98, "cohesive_energy_eV_per_atom": 4.49, "band_gap_eV": 1.21, "gap_is_direct": true, "least_direct_gap_eV": 1.21, "density_g_per_cm3": 5.47, "volume_Å3_per_atom": 26.41, "magnetic_order": "none", "formation_energy_with_spin_orbit_eV_per_atom": -1.544, "band_gap_with_spin_orbit_eV": 1.13, "least_direct_gap_with_spin_orbit_eV": 1.13, "dimensions_of_bonding": 3, "is_polar": false, "nearest_neighbours_Å": {"Ag–Se": 2.6, "Ag–Te": 2.75, "Y–Se": 2.89, "Ca–Se": 3.09}, "neighbours": {"Ag": "2 Se at 2.60 Å, 2 Te at 2.75 Å, 2 Ca at 3.39 Å and 4 Y at 3.47 Å [AgSe₂Te₂ tetrahedron, angles 96 to 114°]", "Ca": "4 Se at 3.09 Å and 2 Te at 3.17 Å [CaSe₄Te₂ trigonal prism]", "Y": "4 Se at 2.89 Å, 2 Te at 3.19 Å and 4 Ag at 3.47 Å [YSe₄Te₂ octahedron, angles 85 to 95°]", "Te": "2 Ag at 2.75 Å (96° apart), 2 Ca at 3.17 Å and 2 Y at 3.19 Å", "Se": "1 Ag at 2.60 Å, 2 Y at 2.89 Å and 2 Ca at 3.09 Å"}, "lowest_mixture_of_other_formulas": [{"formula": "CaY2Se4", "space_group": "Pnma", "share_of_atoms": 0.583, "formation_energy_eV_per_atom": -2.236, "structure_is_by_analogy": true}, {"formula": "Ag2Te", "space_group": "P2_1/c", "share_of_atoms": 0.25, "formation_energy_eV_per_atom": -0.081, "structure_is_from": "the Materials Project"}, {"formula": "CaTe", "space_group": "Fm-3m", "share_of_atoms": 0.167, "formation_energy_eV_per_atom": -1.927, "structure_is_from": "the Materials Project"}], "energy_above_that_mixture_meV_per_atom": 98}, "notes_on_the_results": {"notes": ["In a separate calculation of its elastic constants at 0 K, a strain lowered the structure's energy, so it came out mechanically unstable. These values are for it undistorted.", "Through its 2 Te and 2 Se, Ag shares edges with 3 Ca and 4 Y, and corners with 2 Ag (Ag–Te–Ag 96°) and 2 Ca. Through its 2 Te and 4 Se, Ca shares faces with 2 Ca, edges with 3 Ag and 2 Y, and corners with 2 Ag and 8 Y. Through its 2 Te and 4 Se, Y shares edges with 4 Ag, 2 Ca and 2 Y, and corners with 8 Ca and 2 Y (Y–Te–Y 122°).", "The formation energy is relative to fcc Ag, fcc Ca, hcp Y (ferromagnetic in r²SCAN+rVV10, unlike the real metal; the moments lower that metal by about 40 meV per Y atom), trigonal Te and trigonal Se.", "No moments survive from a start with parallel spins.", "The band gap is direct, at the zone-boundary point k = (0, 1, 0). Here k is in the reciprocal axes of the conventional cell."], "on_the_method": {"known_error": "On compounds with a large volume per atom in our tests, it missed measured formation enthalpies by 0.06 eV per atom and volumes by 1.7% on average. Its competing phases and elements may have used any of our builds. Put on one zero, their energies agreed within 0.13 meV per atom in nine of ten, but about one magnetic run in fifty ended in another state."}}, "run_times": {"relaxation_and_ground_state": ["The learned potential PET-MAD, first guess at the structure, which DFT may not use (12 atoms): 10 s on 4 vCPUs (AMD EPYC).", "r²SCAN+rVV10 single point, 3 runs (12 atoms): from 12 s (24 k-points) to 25 s (144 k-points) on 4 vCPUs (AMD EPYC), summing to 61 s.", "r²SCAN+rVV10 relaxation (12 atoms, 40 k-points, 6 steps): 11 s on 16 vCPUs (AMD EPYC).", "r²SCAN+rVV10 single point with band energies (12 atoms, 40 k-points, bands at 52 k-points): 9 s on 16 vCPUs (AMD EPYC).", "r²SCAN+rVV10 single point with band energies (12 atoms, 40 k-points, bands at 4 k-points): 11 s on 4 vCPUs (AMD EPYC).", "r²SCAN+rVV10+SOC single point with band energies (12 atoms, 24 k-points, bands at 9 k-points): 15 s on 16 vCPUs (AMD EPYC).", "Together these used 15 vCPU-minutes."]}}